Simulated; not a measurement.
{"formula": "Nb2Cr2C3", "space_group": "C2/m", "property": "plasma frequency and Fermi velocity", "method": {"name": "r²SCAN", "program": "The DFT code and BoltzTraP2 26.3.1", "known_error": "In our tests on 28 metals, its plasma frequencies missed the measured ones by 13% in the median and were mostly too high, most of all in the magnets Fe and FeSn, at 1.7 and 2.6 times the measured."}, "notes": ["BoltzTraP2 interpolated the bands from 2599 irreducible k-points. The sums over the Fermi surface are at 300 K, without spin–orbit coupling. The plasma frequency is Drude's, unscreened. All electrons are taken to have one mean free path λ, which isn't calculated. Correlations that make electrons heavier are left out.", "These are the figures of the magnetic order that is given, and can change much with that order.", "The remaining notes are on the crystal's structure and ground state.", "r²SCAN can give a metal moments that are too large, or that the real one lacks, and can choose the wrong order."], "structure": {"cell": {"a": 10.358, "b": 3.085, "c": 5.13, "beta": 108.28}, "sites": [["Nb", "4i", 0.387, 0, 0.1561], ["Cr", "4i", 0.1542, 0, 0.3408], ["C", "2a", 0, 0, 0], ["C", "4i", 0.2456, 0, 0.7432]], "relaxed_in": "r²SCAN", "starting_structure": "a calculated one from the Alexandria database"}, "values": {"plasma_frequency_eV": 2.64, "rms_fermi_velocity_1e5_m_per_s": 3.23, "resistivity_times_mean_free_path_1e-16_ohm_m2": 24.6, "lowest_plasma_frequency_eV": 2.49, "highest_plasma_frequency_eV": 2.71, "resistivity_times_mean_free_path_along_best_axis_1e-16_ohm_m2": 21.6, "resistivity_times_mean_free_path_along_worst_axis_1e-16_ohm_m2": 27.8}, "ground_state": {"method": "r²SCAN", "program": "dft", "energy_above_hull_meV_per_atom": 0, "magnetic_order": "antiferromagnetic"}, "notes_on_the_results": {"notes": ["The plasma frequency is 2.71 eV along b, 2.70 at 5° from the normal to the ab plane and 2.49 at 5° from a, with a root mean square of 2.64.", "The resistivity times λ is 21.6 × 10⁻¹⁶ Ω m² at 9° from c, 25.1 along b and 27.8 at 9° from the normal to the bc plane, with a harmonic mean of 24.6."]}, "run_times": {"this_property": ["r²SCAN single point with band energies, 11 runs (14 atoms, 576 k-points, spin-polarised): from 23 s (bands at 140 k-points) to 41 s (bands at 320 k-points) on 16 vCPUs (AMD EPYC), summing to 5.8 min.", "BoltzTraP2, band interpolation and Boltzmann transport, 4 runs (14 atoms): from 4 s (12 bands, 140 irreducible k-points) to 37 s (14 bands, 2,599 irreducible k-points) on 4 vCPUs (AMD EPYC), summing to 54 s.", "Together these used 97 vCPU-minutes."]}}